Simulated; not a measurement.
{"material": "amorphous SiO₂/largely crystalline HfO₂ with an oxide layer of 75% Ca and 25% Sn", "family": "dipole layers between amorphous silica and largely crystalline hafnia", "design": {"dopant": "Sn", "codopant": "Ca", "share": 75}, "added_cations_1e14_per_cm2": {"Ca": 5.44, "Sn": 1.81}, "method": "Learned potentials made this structure. NEP89 quenched the two films, and PET-MAD relaxed them, and then, with every mass set to 25 u, melted the middle of the stack at 5000 K, held it at 3200 K for 4.5 ps, cooled it to 1400 K in 9 ps and then to 100 K, and relaxed it. r²SCAN at 500 eV (PAW, Γ point, dipole correction) then relaxed it for up to 12 steps, towards 0.12 eV/Å. Atoms tagged 0 stayed where the potentials put them, and those tagged 2 moved as one body. The undoped stacks' and crystalline oxides' values were calculated beforehand in the DFT code, with the same PAW files. A threshold shift is the vacuum step of a blank, which is the same stack with a layer of HfO₂, less this stack's.", "check_against_measurements": "This method missed its check: for six elements, differences between mean shifts were 0.32 V off, where 0.25 was allowed and predicting no change gives 0.44. That supports a large change's direction, and not its size. The other quantities are unchecked. No measured shift was compared for Ca. No measured shift was compared for Sn.", "limits": "There is no silicon channel, gate metal or fixed charge, and the layer was put at the interface by hand. The potentials have no explicit long-range electrostatics. PET-MAD's energies favour large dipoles more than r²SCAN's do, so it probably exaggerates differences between layers. The slab's free faces can set its gap. The melt's height is fixed by an assumed volume for each oxide, which the added thickness mostly repeats.", "note": "This is one small glass. Its step scatters from glass to glass by 0.6 to 1.2 V, depending on the layer, so only the mean of many is a prediction. A state's shares are as the DFT code divides it among the atoms, and another division would give other shares.", "zero_of_the_shifts": "The blank only adds HfO₂ to HfO₂, which should shift nothing, yet its vacuum step lies 0.26 ± 0.05 V from that of the stack with no layer, for an unknown cause. So the zero of these shifts is unsure by about that much, and those from the blank were mostly more negative than the measured ones.", "threshold_shift_of_all_cells_V": {"mean": -0.666, "standard_error": 0.08, "cells": 123, "mean_from_the_stack_with_no_layer": -0.394}, "r2SCAN": {"vacuum_step_hafnia_less_silica_eV": 0.622, "slab_gap_eV": 3.201, "highest_filled_state_shares": {"O": 0.95, "Si": 0.0, "Hf": 0.04, "Ca": 0.0, "Sn": 0.0}, "lowest_empty_state_shares": {"O": 0.6, "Si": 0.03, "Hf": 0.03, "Ca": 0.03, "Sn": 0.32}, "threshold_shift_V": -1.638, "largest_force_left_eV_per_angstrom": 0.09, "dopants": {"Ca": {"effective_coordination_number": 4.59, "oxygen_bond_angstrom": 2.324, "share_of_its_oxygens_on_Si": 0.5, "share_of_its_oxygens_on_Hf": 0.58}, "Sn": {"effective_coordination_number": 4.68, "oxygen_bond_angstrom": 2.006, "share_of_its_oxygens_on_Si": 0.44, "share_of_its_oxygens_on_Hf": 0.67}}, "Si_O_Si_bridges": 42, "oxygens_on_one_Si": 13, "O_O_bonds": 0}, "structure_from_the_learned_potentials": {"cell_angstrom": [10.5, 10.5, 29.0], "elements": "O Si O O O Si Si Si Si O O Si O O O O Si O O O O O O Si O Si O O O O O Si O O O O Si O O Si O O Si O Si Si O O O Si Si Si Si O Si Si O Si O O O Si Si O O O O O O O O O O Hf O O O Hf Hf Hf O O O Hf O O O O Hf Hf Hf Hf O Hf Hf O O O O O Hf Hf O O O Hf Hf Hf O O O O O O O Hf O O O O O O O Hf O O Hf Hf Hf O O Hf O O O O Hf O O O O O O Hf Ca Ca O Sn Sn Ca O O O Ca O O O O Ca O Ca O", "tags": "100111011111110000011000110101110111101010111000010100011101000001110001222211122121211111112122112221212221222211121112211212122111221122112212111111111111111111", "positions_angstrom": [[4.912, 9.634, 12.48], [4.524, 10.298, 5.905], [1.972, 4.996, 6.451], [4.707, 5.804, 10.17], [2.393, 3.982, 13.705], [3.398, 1.764, 10.527], [3.104, 3.962, 7.021], [1.499, 7.286, 14.542], [5.698, 7.113, 10.221], [0.658, 8.281, 10.565], [0.601, 5.86, 14.785], [0.792, 9.036, 11.996], [3.679, 1.428, 12.095], [10.009, 3.012, 12.017], [4.598, 0.019, 7.543], [3.506, 0.895, 5.242], [0.924, 6.164, 6.916], [7.426, 4.479, 6.298], [9.435, 8.549, 8.615], [3.0, 6.857, 14.642], [7.421, 9.518, 11.438], [1.912, 10.171, 6.847], [0.801, 6.593, 8.485], [9.848, 1.529, 6.249], [2.187, 9.839, 11.989], [3.541, 10.426, 12.773], [3.828, 8.836, 5.681], [7.965, 1.53, 11.836], [4.62, 3.964, 6.354], [1.873, 2.195, 10.384], [4.47, 2.956, 10.135], [10.325, 7.443, 9.478], [3.237, 8.404, 8.2], [7.907, 4.242, 11.125], [0.725, 0.918, 15.244], [2.029, 4.256, 16.352], [10.104, 2.095, 15.892], [7.57, 10.186, 7.498], [3.123, 0.167, 14.256], [2.565, 8.672, 6.725], [0.171, 3.262, 14.842], [9.697, 3.078, 6.656], [8.416, 3.074, 12.27], [5.988, 7.4, 11.779], [6.317, 8.836, 12.459], [2.15, 1.126, 6.125], [9.974, 0.565, 7.562], [9.91, 5.659, 6.532], [6.497, 2.114, 6.885], [4.667, 4.386, 9.39], [7.138, 0.727, 6.315], [8.583, 0.112, 11.4], [8.919, 4.444, 7.004], [8.658, 4.427, 8.622], [4.135, 9.626, 8.828], [8.189, 5.348, 9.955], [5.238, 8.552, 9.538], [1.408, 4.364, 14.859], [6.092, 4.233, 8.5], [10.002, 10.11, 12.1], [2.488, 2.455, 7.021], [8.942, 10.105, 8.38], [6.124, 3.7, 6.957], [1.508, 7.546, 6.242], [8.492, 1.073, 5.47], [7.069, 6.465, 9.584], [8.971, 0.391, 9.808], [9.477, 6.301, 10.264], [3.309, 4.565, 8.486], [6.03, 0.002, 5.369], [0.724, 1.404, 5.392], [3.674, 0.301, 9.806], [3.609, 2.831, 21.94], [5.36, 3.948, 22.222], [0.113, 5.358, 21.74], [5.353, 5.319, 23.69], [1.831, 6.716, 19.769], [7.066, 0.416, 19.565], [7.065, 5.692, 19.686], [7.112, 1.365, 23.331], [7.11, 0.108, 21.749], [8.841, 9.479, 20.072], [1.858, 0.068, 23.703], [5.386, 3.061, 18.329], [7.107, 8.082, 21.932], [5.334, 1.521, 19.748], [1.803, 9.577, 20.088], [3.725, 4.335, 18.174], [3.533, 0.438, 19.587], [1.927, 3.202, 18.204], [0.089, 5.724, 19.661], [3.592, 5.715, 19.639], [3.598, 5.359, 21.74], [8.809, 3.069, 18.464], [8.863, 3.946, 22.224], [8.856, 5.321, 23.691], [8.853, 0.934, 15.655], [5.337, 6.792, 19.916], [8.865, 0.069, 23.701], [5.36, 0.069, 23.704], [5.357, 9.199, 22.231], [7.103, 2.405, 15.497], [3.606, 0.107, 21.747], [1.733, 1.573, 19.558], [0.112, 2.832, 21.942], [3.603, 6.61, 23.325], [1.86, 3.949, 22.228], [0.168, 0.316, 19.647], [0.111, 0.109, 21.743], [0.106, 8.083, 21.935], [5.363, 2.512, 23.751], [1.852, 7.762, 23.755], [8.85, 4.235, 20.145], [8.817, 6.795, 19.977], [5.404, 4.224, 20.085], [3.611, 1.362, 23.331], [8.743, 8.514, 16.12], [10.484, 4.374, 18.165], [7.123, 9.638, 17.982], [1.862, 2.511, 23.758], [5.358, 7.759, 23.753], [6.179, 0.639, 15.35], [10.407, 9.707, 17.939], [7.105, 6.612, 23.32], [5.579, 3.411, 16.208], [7.102, 5.358, 21.736], [5.284, 8.224, 18.351], [8.858, 9.2, 22.227], [0.112, 1.36, 23.331], [8.937, 1.478, 19.712], [1.871, 4.198, 20.006], [8.761, 8.211, 18.463], [7.114, 2.833, 21.937], [8.853, 7.762, 23.752], [7.1, 1.845, 17.933], [1.134, 8.359, 15.747], [1.856, 9.2, 22.228], [3.605, 8.082, 21.941], [0.133, 2.014, 17.484], [5.425, 9.504, 20.048], [1.856, 5.32, 23.702], [8.861, 2.512, 23.758], [10.281, 6.971, 17.943], [0.106, 6.614, 23.325], [9.48, 5.56, 16.375], [1.451, 2.089, 13.063], [0.787, 7.984, 13.217], [10.277, 9.816, 15.915], [6.953, 9.349, 15.721], [1.849, 8.168, 18.073], [7.106, 7.08, 18.067], [3.784, 6.91, 17.915], [8.794, 3.272, 16.338], [4.046, 0.248, 16.159], [5.303, 8.525, 16.302], [7.703, 3.242, 13.712], [7.061, 8.695, 13.854], [7.181, 4.365, 18.194], [4.043, 5.468, 16.047], [3.672, 9.635, 18.114], [10.373, 2.612, 9.861], [3.598, 1.844, 17.89]]}, "structure_after_r2SCAN": {"cell_angstrom": [10.5, 10.5, 29.0], "elements": "O Si O O O Si Si Si Si O O Si O O O O Si O O O O O O Si O Si O O O O O Si O O O O Si O O Si O O Si O Si Si O O O Si Si Si Si O Si Si O Si O O O Si Si O O O O O O O O O O Hf O O O Hf Hf Hf O O O Hf O O O O Hf Hf Hf Hf O Hf Hf O O O O O Hf Hf O O O Hf Hf Hf O O O O O O O Hf O O O O O O O Hf O O Hf Hf Hf O O Hf O O O O Hf O O O O O O Hf Ca Ca O Sn Sn Ca O O O Ca O O O O Ca O Ca O", "tags": "100111011111110000011000110101110111101010111000010100011101000001110001222211122121211111112122112221212221222211121112211212122111221122112212111111111111111111", "positions_angstrom": [[4.713, 9.769, 12.464], [4.524, 10.298, 5.905], [1.972, 4.996, 6.451], [4.735, 5.811, 10.19], [2.189, 4.462, 13.592], [3.324, 1.808, 10.421], [3.104, 3.962, 7.021], [1.327, 7.728, 14.579], [5.687, 7.154, 10.266], [0.622, 8.355, 10.557], [0.457, 6.313, 14.877], [0.657, 9.198, 11.949], [3.498, 1.584, 12.021], [9.973, 3.078, 12.041], [4.598, 0.019, 7.543], [3.506, 0.895, 5.242], [0.924, 6.164, 6.916], [7.426, 4.479, 6.298], [9.435, 8.549, 8.615], [2.839, 7.347, 14.629], [7.235, 9.685, 11.443], [1.912, 10.171, 6.847], [0.801, 6.593, 8.485], [9.848, 1.529, 6.249], [2.05, 9.99, 11.955], [3.366, 10.609, 12.754], [3.828, 8.836, 5.681], [7.891, 1.677, 11.8], [4.62, 3.964, 6.354], [1.837, 2.247, 10.088], [4.464, 2.958, 10.095], [10.339, 7.464, 9.482], [3.237, 8.404, 8.2], [7.888, 4.317, 11.098], [0.673, 1.445, 15.368], [1.984, 4.686, 16.262], [9.989, 2.656, 15.922], [7.57, 10.186, 7.498], [2.935, 0.479, 14.211], [2.565, 8.672, 6.725], [0.064, 3.719, 14.797], [9.697, 3.078, 6.656], [8.378, 3.197, 12.283], [5.903, 7.528, 11.823], [6.141, 9.008, 12.483], [2.15, 1.126, 6.125], [9.974, 0.565, 7.562], [9.91, 5.659, 6.532], [6.497, 2.114, 6.885], [4.668, 4.4, 9.393], [7.138, 0.727, 6.315], [8.432, 0.234, 11.365], [8.919, 4.444, 7.004], [8.658, 4.427, 8.622], [4.135, 9.626, 8.828], [8.185, 5.396, 9.936], [5.234, 8.568, 9.532], [1.278, 4.834, 14.817], [6.092, 4.233, 8.5], [9.856, 10.234, 12.02], [2.488, 2.455, 7.021], [8.942, 10.105, 8.38], [6.124, 3.7, 6.957], [1.508, 7.546, 6.242], [8.492, 1.073, 5.47], [7.069, 6.533, 9.621], [8.846, 0.436, 9.769], [9.483, 6.324, 10.248], [3.309, 4.565, 8.486], [6.03, 0.002, 5.369], [0.724, 1.404, 5.392], [3.667, 0.308, 9.795], [3.459, 3.581, 21.908], [5.209, 4.698, 22.189], [-0.038, 6.108, 21.707], [5.203, 6.068, 23.658], [1.68, 7.42, 19.747], [6.931, 1.098, 19.528], [6.916, 6.379, 19.649], [6.962, 2.115, 23.299], [6.96, 0.858, 21.717], [8.682, 10.204, 20.037], [1.708, 0.818, 23.671], [5.242, 3.739, 18.3], [6.957, 8.832, 21.9], [5.216, 2.228, 19.71], [1.656, 10.299, 20.041], [3.584, 5.011, 18.146], [3.398, 1.132, 19.561], [1.797, 3.864, 18.194], [-0.051, 6.413, 19.624], [3.439, 6.408, 19.614], [3.448, 6.108, 21.707], [8.68, 3.759, 18.435], [8.713, 4.696, 22.192], [8.706, 6.071, 23.659], [8.772, 1.484, 15.662], [5.188, 7.498, 19.896], [8.715, 0.819, 23.669], [5.21, 0.819, 23.672], [5.207, 9.949, 22.199], [6.974, 2.925, 15.564], [3.456, 0.857, 21.715], [1.602, 2.282, 19.555], [-0.038, 3.581, 21.91], [3.453, 7.36, 23.293], [1.71, 4.699, 22.196], [0.025, 1.031, 19.608], [-0.039, 0.859, 21.711], [-0.044, 8.833, 21.903], [5.213, 3.261, 23.718], [1.702, 8.512, 23.722], [8.71, 4.954, 20.091], [8.663, 7.505, 19.969], [5.271, 4.936, 20.036], [3.461, 2.112, 23.299], [8.587, 9.089, 16.093], [10.36, 5.049, 18.102], [6.973, 10.295, 17.937], [1.712, 3.261, 23.726], [5.207, 8.509, 23.721], [6.052, 1.172, 15.287], [10.255, 10.343, 17.924], [6.954, 7.362, 23.288], [5.445, 4.005, 16.158], [6.952, 6.107, 21.703], [5.125, 8.9, 18.346], [8.708, 9.949, 22.195], [-0.038, 2.11, 23.299], [8.781, 2.19, 19.683], [1.722, 4.915, 19.968], [8.607, 8.886, 18.472], [6.964, 3.582, 21.905], [8.703, 8.511, 23.72], [6.968, 2.501, 17.848], [0.946, 8.874, 15.7], [1.705, 9.949, 22.196], [3.455, 8.832, 21.908], [-0.011, 2.634, 17.523], [5.278, 10.22, 20.012], [1.706, 6.069, 23.669], [8.711, 3.262, 23.726], [10.121, 7.639, 17.926], [-0.044, 7.363, 23.292], [9.242, 6.254, 16.386], [1.434, 2.427, 13.226], [0.571, 8.23, 13.209], [10.137, 10.362, 15.916], [6.782, 9.879, 15.699], [1.71, 8.852, 18.071], [6.957, 7.745, 18.038], [3.625, 7.584, 17.896], [8.689, 3.866, 16.294], [3.867, 0.879, 16.116], [5.11, 9.132, 16.284], [7.642, 3.479, 13.676], [6.846, 8.975, 13.906], [7.054, 5.043, 18.132], [3.938, 6.076, 16.062], [3.532, 10.316, 18.086], [10.283, 2.634, 9.898], [3.468, 2.506, 17.871]]}, "run_times": ["melt and quench of 2 cells with the learned potential PET-MAD, 64 runs (162 atoms): 1,901 to 6,134 s each on 4 vCPUs (AMD EPYC, Intel Xeon).", "r²SCAN relaxation, 128 runs (162 atoms): 123 to 1,045 s each on 16 vCPUs (AMD EPYC, Intel Xeon).", "HSE06 single point, 4 runs (162 atoms): 644 to 1,051 s each on 16 vCPUs (Intel Xeon)."]}